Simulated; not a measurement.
{"formula": "ZrAuZn4", "space_group": "P6/mmm", "property": "electric field gradients and quadrupole couplings", "method": {"name": "r²SCAN", "program": "dft", "known_error": "These runs use's own PAW data, which differ from the ground state's."}, "notes": ["The gradients are for atoms at rest. Vzz is the tensor's principal value of largest size. A coupling is the size of eQVzz/h, for the isotope's tabulated quadrupole moment Q (Stone, IAEA, INDC(NDS)-0833, 2021).", "Spin–orbit coupling is left out, which can move the gradients at and beside Au. In our tests it moved some heavy elements' by next to nothing, and Bi's in Bi₂Se₃ by over half."], "caution": "Some of these results are doubtful; see the notes after them.", "values": {"sites": {"Zr": {"Vzz_1e21_V_per_m2": -7.48, "asymmetry": 0.0, "isotope": "91Zr", "quadrupole_coupling_size_MHz": 31.8, "highest_NQR_line_MHz": 9.55}, "Au": {"Vzz_1e21_V_per_m2": -21.2, "asymmetry": 0.0, "Vzz_axis": "along c (towards a neighbouring Zr)", "isotope": "197Au", "quadrupole_coupling_size_MHz": 280, "highest_NQR_line_MHz": 140}, "Zn": {"Vzz_1e21_V_per_m2": 5.18, "asymmetry": 0.0, "isotope": "67Zn", "quadrupole_coupling_size_MHz": 15.3, "highest_NQR_line_MHz": 4.58}}}, "structure": {"cell": {"a": 4.291, "c": 6.012}, "sites": [["Zr", "1a", 0, 0, 0], ["Au", "1b", 0, 0, 0.5], ["Zn", "4h", "1/3", "2/3", 0.2559]], "relaxed_in": "r²SCAN", "starting_structure": "a calculated one from the Alexandria database"}, "ground_state": {"method": "r²SCAN", "program": "dft", "energy_above_hull_meV_per_atom": 13, "magnetic_order": "none"}, "notes_on_the_results": {"notes": ["By Löwdin's projections in the DFT code, Au's d orbitals hold 9.72 electrons, and dxy + dx²−y² − (dxz + dyz)/2 − dz² is +0.05, with z along the axis of Vzz. These counts move charge from anions to cations, so they compare only between sites with like neighbours, and to about 0.03 electron. A positive imbalance makes Vzz more positive, but uneven p orbitals, which aren't counted, often outweigh it.", "The gradient at Au is less sure than the known error says. Those of linear gold(I) were 11 to 38% too small, and those of square-planar gold(III) up to 1.9 mm/s off, most of all where the measured one is near zero.", "At Zr and Zn, a coarser mesh of k-points may change the gradient by up to a quarter, or by 0.04 × 10²¹ V/m² where it is small."]}, "run_times": {"this_property": ["r²SCAN single point with electric field gradients (6 atoms, 5,054 k-points): 48 s on 4 vCPUs (Intel Xeon).", "r²SCAN single point with electric field gradients on a coarser k-mesh as a check (6 atoms, 2,475 k-points): 22 s on 4 vCPUs (Intel Xeon).", "r²SCAN single point (6 atoms, 1,152 k-points): 14 s on 4 vCPUs (AMD EPYC).", "Together these used 5.6 vCPU-minutes."]}}